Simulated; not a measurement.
{"formula": "Mn2RuSi", "space_group": "F-43m", "property": "surface energy and work function", "of": {"face": "(1 0 0)", "terminations": ["MnRu, with MnSi at 1.45 Å beneath it as cut", "MnSi, with MnRu at 1.45 Å beneath it as cut"]}, "method": {"name": "r²SCAN on a slab", "program": "dft", "known_error": "In our r²SCAN tests on four faces of Fe and Ni, work functions were 0.25 to 1.0 eV too low, and Fe's mean surface energy matched measurement; other magnets' are untested."}, "notes": ["The slab was started in the crystal's magnetic order, and no other was tried at the face.", "The surface stress is rough: in our test on one face of a metal, it went from 0.8 to 1.9 N/m with the mesh and the thickness.", "The moments are sizes, for each element's outermost atoms, however deep those lie. Each is within a sphere whose radius is about 0.4 of its atom's shortest bond, so a change in that bond at the face changes the value by that alone.", "The cut breaks 23.1 Mn–Ru (2.56 to 2.96 Å), 23.1 Mn–Si (2.55 to 2.97 Å), 11.6 Mn–Mn (2.51 to 2.64 Å) and 11.6 Ru–Si (2.54 to 2.56 Å) bonds per nm², for the two new faces together.", "The slab's two sides differ, so its energy and stress are their means, and any pair of numbers is in the order of the terminations.", "The slab is bare and stoichiometric. A learned potential (PET-OMat) chose its cut and starting positions, from which r²SCAN relaxed it, with its middle held. A reconstruction may have been missed, and no other thickness was tried.", "The remaining notes are on the crystal's structure and ground state.", "r²SCAN can give a metal moments that are too large, or that the real one lacks, and can choose the wrong order.", "r²SCAN's large moments on Mn made several metals' volumes over 5% too large in our tests."], "caution": "The crystal's structure or ground state is in some doubt; see the notes after the results.", "values": {"mean_surface_energy_J_per_m2": 1.99, "work_function_eV": [4.21, 3.62], "mean_tensile_surface_stress_averaged_over_directions_N_per_m": 3.3, "outer_atoms_move_out_from_slab_middle_A": [{"Mn": 0.31, "Ru": -0.12}, {"Si": -0.12, "Mn": 0.2}], "moment_within_spheres_of_topmost_atoms_μB": [{"Mn": 4.22}, {"Mn": 4.08}], "their_moment_within_spheres_in_the_crystal_μB": [{"Mn": 2.94}, {"Mn": 3.38}]}, "structure": {"cell": {"a": 5.879}, "sites": [["Mn", "4a", 0, 0, 0], ["Mn", "4c", 0.25, 0.25, 0.25], ["Ru", "4b", 0.5, 0.5, 0.5], ["Si", "4d", 0.75, 0.75, 0.75]], "relaxed_in": "r²SCAN", "starting_structure": "a calculated one from the Materials Project", "slab": {"atoms": 32, "thickness_A": 11.8, "surface_cell": {"a": 4.14, "b": 8.34, "gamma": 90.0}}}, "ground_state": {"method": "r²SCAN", "program": "dft", "energy_above_hull_meV_per_atom": 58, "magnetic_order": "antiferromagnetic"}, "notes_on_the_results": {"notes": ["The remaining notes are on the crystal's structure and ground state.", "In its magnetic order, a distortion strains the crystal by up to 0.6% and shifts atoms by up to 0.05 Å, which is averaged out in the structure that is given."]}, "run_times": {"this_property": ["The learned potential PET-OMat, first guess at the structure, which DFT may not use (8 atoms): 8 s on 4 vCPUs (Intel Xeon).", "The learned potential PET-OMat, screening and relaxations of candidate slabs, 3 runs (at most 96 atoms): from 19 s (1 face) to 49 s (7 faces) on 16 vCPUs (Intel Xeon), summing to 90 s.", "r²SCAN relaxation in a fixed cell, 4 runs (spin-polarised, cell with vacuum): from 55 s (16 atoms, 81 k-points, 7 steps) to 4.6 min (32 atoms, 54 k-points, 8 steps) on 16 vCPUs (AMD EPYC), summing to 9.8 min.", "r²SCAN single point, 8 runs (spin-polarised): from 39 s (8 atoms, 2,048 k-points) to 3.9 min (40 atoms, 64 k-points, cell with vacuum) on 16 vCPUs (AMD EPYC), summing to 15 min.", "Together these used 7.1 vCPU-hours.", "These runs were for 4 cuts of its faces together."]}}